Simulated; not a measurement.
{"formula": "Ba2MgAu3Sb4", "space_group": "P-4m2", "property": "electric field gradients and quadrupole couplings", "method": {"name": "r²SCAN+rVV10", "program": "dft", "known_error": "These runs use's own PAW data, which differ from the ground state's."}, "notes": ["The gradients are for atoms at rest. Vzz is the tensor's principal value of largest size. A coupling is the size of eQVzz/h, for the isotope's tabulated quadrupole moment Q (Stone, IAEA, INDC(NDS)-0833, 2021). A site's number counts its element's sites in the structure's order.", "Spin–orbit coupling is left out, which can move the gradients at and beside Au and Sb. In our tests it moved some heavy elements' by next to nothing, and Bi's in Bi₂Se₃ by over half."], "caution": "Some of these results are doubtful; see the notes after them.", "values": {"sites": {"Ba": {"Vzz_1e21_V_per_m2": 3.23, "asymmetry": 0.24, "isotope": "137Ba", "quadrupole_coupling_size_MHz": 18.4, "highest_NQR_line_MHz": 9.3}, "Mg": {"Vzz_1e21_V_per_m2": -0.54, "asymmetry": 0.0, "isotope": "25Mg", "quadrupole_coupling_size_MHz": 2.6, "highest_NQR_line_MHz": 0.781}, "Au1": {"Vzz_1e21_V_per_m2": -3.16, "asymmetry": 0.0, "Vzz_axis": "along c", "isotope": "197Au", "quadrupole_coupling_size_MHz": 41.8, "highest_NQR_line_MHz": 20.9}, "Au2": {"Vzz_1e21_V_per_m2": -7.74, "asymmetry": 0.02, "Vzz_axis": "along c (towards a neighbouring Sb)", "isotope": "197Au", "quadrupole_coupling_size_MHz": 102, "highest_NQR_line_MHz": 51.2}, "Sb1": {"Vzz_1e21_V_per_m2": -25.7, "asymmetry": 0.0, "isotope": "121Sb", "quadrupole_coupling_size_MHz": 337, "highest_NQR_line_MHz": 101}, "Sb2": {"Vzz_1e21_V_per_m2": -25.4, "asymmetry": 0.0, "isotope": "121Sb", "quadrupole_coupling_size_MHz": 334, "highest_NQR_line_MHz": 100}, "Sb3": {"Vzz_1e21_V_per_m2": -17.0, "asymmetry": 0.13, "isotope": "121Sb", "quadrupole_coupling_size_MHz": 223, "highest_NQR_line_MHz": 66.6}}}, "structure": {"cell": {"a": 4.834, "c": 11.521}, "sites": [["Ba", "2g", 0, 0.5, 0.2557], ["Mg", "1a", 0, 0, 0], ["Au", "1b", 0.5, 0.5, 0], ["Au", "2g", 0, 0.5, 0.6287], ["Sb", "1c", 0.5, 0.5, 0.5], ["Sb", "1d", 0, 0, 0.5], ["Sb", "2g", 0, 0.5, 0.8643]], "relaxed_in": "r²SCAN+rVV10", "starting_structure": "a calculated one from the Alexandria database"}, "ground_state": {"method": "r²SCAN+rVV10", "program": "dft", "energy_above_hull_meV_per_atom": 53, "magnetic_order": "none"}, "notes_on_the_results": {"notes": ["By Löwdin's projections in the DFT code, Au1's d orbitals hold 9.76 electrons, and dxy + dx²−y² − (dxz + dyz)/2 − dz² is +0.01, with z along the axis of Vzz; Au2's d orbitals hold 9.66 electrons, and dxy + dx²−y² − (dxz + dyz)/2 − dz² is −0.01, with z along the axis of Vzz. These counts move charge from anions to cations, so they compare only between sites with like neighbours, and to about 0.03 electron. A positive imbalance makes Vzz more positive, but uneven p orbitals, which aren't counted, often outweigh it.", "The gradient at Au1 and Au2 is less sure than the known error says. Those of linear gold(I) were 11 to 38% too small, and those of square-planar gold(III) up to 1.9 mm/s off, most of all where the measured one is near zero.", "At Ba, Mg, Sb1, Sb2 and Sb3, a coarser mesh of k-points may change the gradient by up to a quarter, or by 0.04 × 10²¹ V/m² where it is small."]}, "run_times": {"this_property": ["r²SCAN+rVV10 single point with electric field gradients (10 atoms, 1,440 k-points): 2.2 min on 4 vCPUs (Intel Xeon).", "r²SCAN+rVV10 single point with electric field gradients on a coarser k-mesh as a check (10 atoms, 726 k-points): 3.1 min on 4 vCPUs (Intel Xeon).", "r²SCAN+rVV10 single point (10 atoms, 300 k-points): 47 s on 4 vCPUs (AMD EPYC).", "Together these used 24 vCPU-minutes."]}}